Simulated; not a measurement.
{"formula": "ScIr5Ga4", "space_group": "P4/mmm", "property": "electric field gradients and quadrupole couplings", "method": {"name": "r²SCAN", "program": "dft", "known_error": "In our tests on 74 crystals, 83 quadrupole couplings of various elements lay typically 10% from the measured ones, and within 25% four times in five, though small ones can be far off."}, "notes": ["Spin–orbit coupling is left out, which can move the gradients at and beside Ir. In our tests it moved some heavy elements' by next to nothing, and Bi's in Bi₂Se₃ by over half."], "caution": "Some of these results are doubtful; see the notes after them.", "structure": {"cell": {"a": 2.996, "c": 16.059}, "sites": [["Sc", "1a", 0, 0, 0], ["Ir", "1d", 0.5, 0.5, 0.5], ["Ir", "2h", 0.5, 0.5, 0.1189], ["Ir", "2h", 0.5, 0.5, 0.3111], ["Ga", "2g", 0, 0, 0.2088], ["Ga", "2g", 0, 0, 0.4035]], "relaxed_in": "r²SCAN", "starting_structure": "a calculated one from the Alexandria database"}, "values": {"sites": null}, "ground_state": {"method": "r²SCAN", "program": "dft", "energy_above_hull_meV_per_atom": 39, "magnetic_order": "none"}, "notes_on_the_results": {"notes": ["The gradients are for atoms at rest. Vzz is the tensor's principal value of largest size, in 10²¹ V/m², and η its asymmetry. C_Q is the size of eQVzz/h, for ¹⁹¹Ir, which has spin 3/2 and Q = +816 mb (Stone, IAEA, INDC(NDS)-0833, 2021). A site's number counts its element's sites in the structure's order. None is given as a value, since a gradient at Ir didn't settle.", "At Ir1, Vzz = +1.38 along c and η = 0, so ¹⁹¹Ir has C_Q = 27.2 MHz and its NQR line at 13.6 MHz. A coarser mesh of k-points changes it by 6%.", "At Ir2, Vzz = +7.32 along c and η = 0, so ¹⁹¹Ir has C_Q = 144 MHz and its NQR line at 72.2 MHz.", "The gradient at Ir3 didn't settle, since its Vzz of about +0.41 changes by 0.19 on a coarser mesh of k-points.", "By Löwdin's projections, Ir1's d orbitals hold 8.15 electrons, and dxy + dx²−y² − (dxz + dyz)/2 − dz² is 0.00, with z along the axis of Vzz; Ir2's d orbitals hold 8.13 electrons, and dxy + dx²−y² − (dxz + dyz)/2 − dz² is −0.11, with z along the axis of Vzz. These counts move charge from anions to cations, so they compare only between sites with like neighbours, and to about 0.03 electron. A positive imbalance makes Vzz more positive, but uneven p orbitals, which aren't counted, often outweigh it.", "Vzz at other sites: Sc −2.08, Ga1 −1.09, Ga2 −0.17.", "At another element's site that isn't called unsure, a coarser mesh of k-points may change the gradient by up to a quarter, or by 0.04 × 10²¹ V/m² where it is small."]}, "run_times": {"this_property": ["r²SCAN single point with electric field gradients (10 atoms, 2,888 k-points, 800 eV cutoff): 83 s on 16 vCPUs (AMD EPYC).", "r²SCAN single point with electric field gradients (10 atoms, 1,350 k-points, 800 eV cutoff): 3.1 min on 4 vCPUs (AMD EPYC).", "r²SCAN single point (10 atoms, 576 k-points): 31 s on 4 vCPUs (AMD EPYC).", "Together these used 37 vCPU-minutes."]}}